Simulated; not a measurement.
{"material": "amorphous Ga₀.₉Si₀.₁O₁.₅₅ on 4H-SiC", "family": "amorphous insulators on GaN and silicon carbide", "design": {"channel": "4H-SiC", "host": "Ga", "guest": "Si", "share": 0.1, "nitrogen": 0}, "what": "one cell of amorphous Ga₀.₉Si₀.₁O₁.₅₅", "formula": "Ga44O76Si5", "method": "Quenched from the melt with the learned potential PET-MAD, which also gave the vibrations, and relaxed with its cell in r²SCAN (our DFT code). The gap with vibrations is from one snapshot, so its difference from the gap at rest is noisy. A gap is at Γ. It passes over one filled level for every 20 anions, and up to as many empty ones that are spread over fewer than ten atoms. The optical permittivity is from r²SCAN in VASP.", "check_against_measurements": {"summary": "Barriers for holes were compared with 18 photoemission values from three groups, mostly of simple oxides on GaN. A change of insulator within one group's values was 0.63 eV off, against 1.03 eV for predicting no change, but among the metal oxides alone it was hardly better than predicting no change. Barriers for electrons failed the same check (1.6 eV off, no better than no change), and oxynitrides, the interface's own dipole and the other properties are unchecked.", "properties": {"barrier for holes": {"bar": "missed, with an error in a change of 0.63 eV, where 0.5 was allowed and predicting no change gives 1.03", "least_change_taken_as_resolved": "0.65 eV"}}, "failed": {"barrier for electrons": "an error in a change of 1.63 eV, against a bar of 0.50 and 1.60 for predicting no change"}}, "known_limit": "Against 12 measured cases on GaN and SiC, ten of this method's conduction edges were within about 0.8 eV, as often high as low. MgO's was about 3 eV too low, and that of an oxide of Al and Ti 1.5 eV too high. So a change in the barrier for electrons between insulators was no better than predicting none.", "caveats": ["By our own rule, a cell is partly crystallised if its cations' strongest Bragg peak is over half a perfect crystal's. Glassy ones have 0.15 to 0.4 of it, and some lie between.", "The hybrid's gaps of these glasses can miss those of real films by about 2 eV either way. Silica's is 9.9 eV against a measured 8.9 (Afanas'ev and Stesmans, 2000), and MgO's barriers on GaN are 2.3 eV for holes and 0.1 for electrons, against a measured 1.2 and 2.8 (Supardan and colleagues, 2019)."], "quench_ps": 15.3, "partly_crystallised": false, "density_g_cm3": 4.521, "optical_permittivity_zz": 3.109, "gap_ev": {"r2scan": 2.651, "hse06": 3.833, "dielectric_dependent_pbe0": 5.306, "dielectric_dependent_pbe0_with_vibrations": 5.077}, "cations": {"Ga": {"anions_around": 4.477, "median_bond_angstrom": 1.889}, "Si": {"anions_around": 4.0, "median_bond_angstrom": 1.634}}, "largest_force_left_ev_angstrom": 0.049, "structure_from_learned_potential": {"lattice_angstrom": [[11.751, 0.0, 0.0], [0.0, 11.751, 0.0], [0.0, 0.0, 11.751]], "sites_fractional": [["O", 0.2516, 0.4959, 0.2267], ["O", 0.4384, 0.4812, 0.814], ["O", 0.2215, 0.1281, 0.9408], ["O", 0.4338, 0.726, 0.0305], ["O", 0.393, 0.7259, 0.8091], ["O", 0.0886, 0.731, 0.5173], ["O", 0.8708, 0.0826, 0.7434], ["Ga", 0.0951, 0.8278, 0.8993], ["O", 0.252, 0.7551, 0.186], ["O", 0.4479, 0.5777, 0.2579], ["O", 0.0299, 0.1315, 0.2367], ["O", 0.4267, 0.1409, 0.4848], ["O", 0.3651, 0.9743, 0.0379], ["O", 0.442, 0.8633, 0.2633], ["Ga", 0.8883, 0.2038, 0.2905], ["O", 0.9775, 0.4765, 0.0133], ["Ga", 0.5512, 0.9854, 0.7655], ["Ga", 0.3741, 0.0078, 0.549], ["Si", 0.8629, 0.5229, 0.9646], ["Ga", 0.2456, 0.0394, 0.7952], ["O", 0.3774, 0.428, 0.4792], ["Ga", 0.8446, 0.541, 0.6643], ["Ga", 0.3872, 0.4738, 0.6546], ["Ga", 0.2831, 0.8796, 0.2977], ["Ga", 0.5105, 0.2519, 0.7793], ["Si", 0.4714, 0.2754, 0.162], ["Ga", 0.1246, 0.1712, 0.5959], ["O", 0.6092, 0.751, 0.607], ["O", 0.0116, 0.0966, 0.5199], ["Ga", 0.6027, 0.5761, 0.2729], ["Ga", 0.7472, 0.1889, 0.7398], ["Ga", 0.6433, 0.9592, 0.0041], ["O", 0.9438, 0.8877, 0.9011], ["O", 0.458, 0.261, 0.299], ["Ga", 0.7355, 0.4293, 0.4142], ["Si", 0.2373, 0.3675, 0.1767], ["Ga", 0.6042, 0.5994, 0.5731], ["O", 0.7088, 0.9098, 0.758], ["O", 0.2351, 0.8916, 0.8674], ["O", 0.7396, 0.8344, 0.0071], ["Ga", 0.1776, 0.8716, 0.5644], ["O", 0.685, 0.517, 0.6765], ["Ga", 0.249, 0.6835, 0.7438], ["O", 0.8337, 0.5131, 0.8281], ["Si", 0.7065, 0.2149, 0.4869], ["O", 0.8546, 0.046, 0.3198], ["Ga", 0.8239, 0.9768, 0.8495], ["O", 0.4767, 0.925, 0.6371], ["O", 0.6591, 0.0916, 0.4596], ["O", 0.9323, 0.8566, 0.1779], ["Ga", 0.5947, 0.8348, 0.246], ["Ga", 0.1189, 0.4434, 0.7151], ["O", 0.5994, 0.1297, 0.7253], ["Ga", 0.9357, 0.0065, 0.6153], ["Ga", 0.3755, 0.1244, 0.9681], ["O", 0.4526, 0.6081, 0.6042], ["O", 0.599, 0.9649, 0.1521], ["O", 0.3341, 0.5393, 0.9998], ["O", 0.0606, 0.7551, 0.0334], ["Ga", 0.9873, 0.9795, 0.2567], ["O", 0.8513, 0.7041, 0.6531], ["O", 0.8528, 0.4649, 0.5156], ["Ga", 0.9005, 0.8041, 0.0351], ["Ga", 0.3425, 0.6345, 0.1378], ["O", 0.6597, 0.3155, 0.8093], ["O", 0.1206, 0.9, 0.2838], ["O", 0.05, 0.6638, 0.3011], ["O", 0.1029, 0.711, 0.7907], ["Ga", 0.4419, 0.0005, 0.1715], ["Ga", 0.0092, 0.7198, 0.6561], ["O", 0.3198, 0.0431, 0.2632], ["O", 0.5808, 0.344, 0.1242], ["O", 0.7506, 0.449, 0.0046], ["O", 0.7875, 0.2305, 0.5955], ["O", 0.2429, 0.0111, 0.636], ["Ga", 0.3368, 0.1675, 0.3522], ["O", 0.0384, 0.8871, 0.6543], ["O", 0.135, 0.3379, 0.095], ["Ga", 0.9848, 0.327, 0.0579], ["O", 0.8215, 0.9234, 0.543], ["Ga", 0.3349, 0.5258, 0.3642], ["O", 0.615, 0.323, 0.493], ["O", 0.8376, 0.6517, 0.0113], ["Ga", 0.7298, 0.3709, 0.1378], ["O", 0.4681, 0.15, 0.1009], ["O", 0.1302, 0.1449, 0.7486], ["O", 0.3562, 0.3374, 0.1089], ["Ga", 0.1189, 0.2297, 0.8819], ["O", 0.4045, 0.07, 0.8143], ["Ga", 0.3846, 0.8523, 0.9435], ["O", 0.8614, 0.2872, 0.1556], ["O", 0.7223, 0.4723, 0.2588], ["Ga", 0.3324, 0.4035, 0.9148], ["O", 0.6381, 0.5587, 0.4287], ["O", 0.7304, 0.0656, 0.9359], ["Ga", 0.6741, 0.4706, 0.8358], ["O", 0.5336, 0.9029, 0.9002], ["O", 0.1888, 0.3718, 0.8432], ["O", 0.2886, 0.7764, 0.6284], ["O", 0.2451, 0.5347, 0.6903], ["O", 0.6092, 0.6013, 0.9139], ["O", 0.9907, 0.3031, 0.3742], ["O", 0.2877, 0.9114, 0.4532], ["O", 0.9772, 0.2396, 0.9332], ["Ga", 0.1089, 0.2066, 0.3487], ["Ga", 0.0888, 0.7669, 0.1927], ["O", 0.004, 0.5448, 0.675], ["Ga", 0.9992, 0.4055, 0.493], ["Ga", 0.448, 0.7672, 0.6478], ["O", 0.4204, 0.272, 0.9063], ["Ga", 0.4618, 0.2959, 0.5012], ["O", 0.2334, 0.2791, 0.283], ["O", 0.104, 0.5086, 0.4543], ["O", 0.4337, 0.3199, 0.6579], ["Ga", 0.6808, 0.6902, 0.0225], ["O", 0.2605, 0.6541, 0.4041], ["O", 0.6822, 0.8434, 0.3681], ["Si", 0.1226, 0.6378, 0.4139], ["Ga", 0.7474, 0.9734, 0.4099], ["Ga", 0.7444, 0.8216, 0.6352], ["O", 0.0772, 0.3299, 0.6124], ["O", 0.2102, 0.1744, 0.4609], ["Ga", 0.4494, 0.613, 0.9108], ["O", 0.7696, 0.2708, 0.3733], ["O", 0.6371, 0.695, 0.175]]}, "structure_after_r2scan": {"lattice_angstrom": [[11.84, 0.118, -0.157], [0.118, 11.72, -0.119], [-0.157, -0.119, 11.715]], "sites_fractional": [["O", 0.2504, 0.4958, 0.2234], ["O", 0.4372, 0.4805, 0.8114], ["O", 0.2233, 0.1336, 0.9391], ["O", 0.4345, 0.7268, 0.03], ["O", 0.3929, 0.7278, 0.8097], ["O", 0.0872, 0.7334, 0.5141], ["O", 0.8659, 0.0829, 0.7505], ["Ga", 0.0923, 0.8276, 0.8972], ["O", 0.2536, 0.7544, 0.1851], ["O", 0.4477, 0.578, 0.2566], ["O", 0.0274, 0.1305, 0.2332], ["O", 0.4227, 0.1406, 0.4868], ["O", 0.3628, 0.9737, 0.0356], ["O", 0.4433, 0.862, 0.2641], ["Ga", 0.8872, 0.2015, 0.2917], ["O", 0.9748, 0.4716, 0.0318], ["Ga", 0.5469, 0.9868, 0.769], ["Ga", 0.3696, 0.0096, 0.5499], ["Si", 0.8642, 0.5189, 0.9731], ["Ga", 0.2391, 0.0384, 0.795], ["O", 0.3785, 0.4293, 0.4746], ["Ga", 0.8483, 0.544, 0.6682], ["Ga", 0.3877, 0.4751, 0.6474], ["Ga", 0.2847, 0.8803, 0.2957], ["Ga", 0.5142, 0.2631, 0.7796], ["Si", 0.4725, 0.271, 0.1661], ["Ga", 0.1218, 0.1688, 0.5919], ["O", 0.6086, 0.7527, 0.6072], ["O", 0.0035, 0.096, 0.5232], ["Ga", 0.602, 0.5758, 0.2732], ["Ga", 0.7437, 0.1896, 0.7403], ["Ga", 0.6443, 0.959, 0.0096], ["O", 0.9393, 0.8833, 0.8989], ["O", 0.4579, 0.2547, 0.3031], ["Ga", 0.7359, 0.4299, 0.414], ["Si", 0.2383, 0.3656, 0.1762], ["Ga", 0.6055, 0.6003, 0.5749], ["O", 0.7046, 0.9125, 0.7595], ["O", 0.2286, 0.8924, 0.866], ["O", 0.7399, 0.8323, 0.0115], ["Ga", 0.1767, 0.8726, 0.5609], ["O", 0.6907, 0.5207, 0.6789], ["Ga", 0.2498, 0.6856, 0.7406], ["O", 0.8407, 0.5113, 0.8338], ["Si", 0.7071, 0.2167, 0.4854], ["O", 0.8564, 0.0439, 0.3198], ["Ga", 0.8192, 0.9781, 0.8538], ["O", 0.4737, 0.9258, 0.6372], ["O", 0.6601, 0.094, 0.454], ["O", 0.936, 0.8566, 0.1748], ["Ga", 0.5954, 0.8345, 0.2496], ["Ga", 0.123, 0.4453, 0.7108], ["O", 0.5963, 0.1314, 0.7345], ["Ga", 0.9354, 0.0095, 0.6227], ["Ga", 0.3764, 0.1242, 0.9653], ["O", 0.4557, 0.6087, 0.6067], ["O", 0.5975, 0.9624, 0.1562], ["O", 0.3394, 0.5384, 0.9992], ["O", 0.0618, 0.7521, 0.0291], ["Ga", 0.9893, 0.979, 0.257], ["O", 0.8526, 0.7072, 0.6545], ["O", 0.853, 0.4659, 0.5167], ["Ga", 0.9011, 0.8008, 0.0323], ["Ga", 0.347, 0.6371, 0.1345], ["O", 0.6621, 0.3207, 0.8093], ["O", 0.1227, 0.8997, 0.2842], ["O", 0.0528, 0.664, 0.2949], ["O", 0.1051, 0.7102, 0.7871], ["Ga", 0.4406, 0.9975, 0.1703], ["Ga", 0.0094, 0.7236, 0.6521], ["O", 0.318, 0.0415, 0.2591], ["O", 0.5811, 0.3376, 0.1311], ["O", 0.7501, 0.4482, 0.0059], ["O", 0.7841, 0.2301, 0.5989], ["O", 0.2383, 0.0137, 0.6329], ["Ga", 0.3334, 0.1642, 0.3528], ["O", 0.0405, 0.8891, 0.656], ["O", 0.1362, 0.3285, 0.0951], ["Ga", 0.9838, 0.3191, 0.0638], ["O", 0.8206, 0.926, 0.5489], ["Ga", 0.3355, 0.5272, 0.3594], ["O", 0.6153, 0.3254, 0.4893], ["O", 0.8381, 0.649, 0.0187], ["Ga", 0.7287, 0.3684, 0.1366], ["O", 0.4693, 0.1462, 0.1009], ["O", 0.124, 0.147, 0.7471], ["O", 0.3572, 0.3339, 0.1128], ["Ga", 0.118, 0.235, 0.8811], ["O", 0.3984, 0.0606, 0.8152], ["Ga", 0.3864, 0.8528, 0.9392], ["O", 0.8588, 0.2812, 0.1549], ["O", 0.722, 0.4715, 0.2587], ["Ga", 0.3338, 0.4048, 0.9094], ["O", 0.6355, 0.5581, 0.4296], ["O", 0.7315, 0.0644, 0.9484], ["Ga", 0.6813, 0.4747, 0.8359], ["O", 0.535, 0.9031, 0.9029], ["O", 0.1882, 0.3753, 0.8422], ["O", 0.288, 0.7775, 0.6274], ["O", 0.2465, 0.5354, 0.6861], ["O", 0.6102, 0.6024, 0.9136], ["O", 0.9899, 0.3055, 0.3705], ["O", 0.2885, 0.9093, 0.4523], ["O", 0.9774, 0.2407, 0.931], ["Ga", 0.1098, 0.212, 0.3406], ["Ga", 0.0913, 0.7662, 0.1895], ["O", 0.0057, 0.5456, 0.672], ["Ga", 0.9996, 0.41, 0.4908], ["Ga", 0.4468, 0.7688, 0.6467], ["O", 0.4214, 0.2716, 0.9031], ["Ga", 0.4646, 0.2954, 0.4938], ["O", 0.2352, 0.2825, 0.2866], ["O", 0.1021, 0.5106, 0.4509], ["O", 0.4389, 0.322, 0.6521], ["Ga", 0.6823, 0.6897, 0.0266], ["O", 0.2594, 0.6532, 0.4065], ["O", 0.687, 0.8433, 0.3709], ["Si", 0.1229, 0.6383, 0.4108], ["Ga", 0.7526, 0.9742, 0.411], ["Ga", 0.7425, 0.8246, 0.6353], ["O", 0.0825, 0.3313, 0.6063], ["O", 0.204, 0.1657, 0.4559], ["Ga", 0.451, 0.6122, 0.9102], ["O", 0.7719, 0.2708, 0.3757], ["O", 0.6349, 0.6929, 0.1767]]}, "run_times": ["r²SCAN and HSE06 on the channel's crystal in our DFT code (8 atoms): 8 s on 16 vCPUs (Intel Xeon).", "melt, quench and vibrations of the glass with PET-MAD, 6 runs (125 atoms): 2,671 to 3,158 s each on 4 vCPUs (AMD EPYC).", "r²SCAN relaxation of the glass in our DFT code, 6 runs (125 atoms): 157 to 601 s each on 16 vCPUs (AMD EPYC, Intel Xeon).", "levels of the glass in our DFT code, once with HSE06 and twice with dielectric-dependent PBE0, 6 runs (125 atoms): 372 to 672 s each on 16 vCPUs (AMD EPYC).", "melt and quench of the insulator on the channel with PET-MAD, 10 runs (292 atoms): 791 to 5,777 s each on 16 vCPUs (AMD EPYC, Intel Xeon).", "r²SCAN relaxation of the stack in our DFT code, 10 runs (388 atoms): 163 to 509 s each on 16 vCPUs (AMD EPYC, Intel Xeon)."]}